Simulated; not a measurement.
{"formula": "CdTeO3", "space_group": "Pnma", "property": "relaxed structure and ground state", "method": {"name": "rVV10", "program": "VASP 6.6.1", "in_general": "The crystal is relaxed with density functional theory in VASP, a plane-wave PAW code, using rVV10, a nonlocal van der Waals functional, with spin. DFT starts from a learned potential's guess (PET-MAD or PET-OMat) where that lies near the starting structure, and from the starting structure too where the guess goes far. A few collinear magnetic orders are tried wherever a moment survives, and the relaxation keeps the starting symmetry unless such an order lowers it. All this is at 0 K, for perfectly ordered crystals, without zero-point energy, spin–orbit coupling or a Hubbard U. VASP gives the energies, forces and stresses, and our own optimiser moves the atoms and the cell, with the stress corrected for the finite cutoff."}, "values": {"volume_Å3_per_atom": 15.51, "density_g_per_cm3": 6.17, "formation_energy_eV_per_atom": -1.242, "band_gap_eV": 2.46, "least_direct_gap_eV": 2.55, "magnetic_order": "none"}, "structure": {"cell": {"a": 7.532, "b": 14.693, "c": 11.212}, "sites": [["Cd", "8d", 0.0374, 0.0001, 0.2327], ["Cd", "8d", 0.2097, 0.1323, 0.9821], ["Te", "4c", 0.1967, 0.25, 0.2359], ["Te", "4c", 0.429, 0.25, 0.7334], ["Te", "8d", 0.1878, 0.0868, 0.5009], ["O", "4c", 0.1643, 0.25, 0.8544], ["O", "4c", 0.3539, 0.25, 0.1011], ["O", "8d", 0.0044, 0.6491, 0.3357], ["O", "8d", 0.0552, 0.1523, 0.1732], ["O", "8d", 0.0895, 0.6029, 0.0811], ["O", "8d", 0.1348, 0.5217, 0.5915], ["O", "8d", 0.2305, 0.5075, 0.8698]], "relaxed_in": "rVV10", "starting_structure": "a measured one from the Crystallography Open Database", "before_relaxation": {"space_group": "Pnma", "cell": {"a": 7.458, "b": 14.522, "c": 11.046}, "sites": [["Cd", "8d", 0.0352, 0.0007, 0.2329], ["Cd", "8d", 0.2169, 0.133, 0.98], ["Te", "4c", 0.1909, 0.25, 0.2336], ["Te", "4c", 0.4254, 0.25, 0.7301], ["Te", "8d", 0.194, 0.085, 0.5002], ["O", "4c", 0.16, 0.25, 0.8448], ["O", "4c", 0.3478, 0.25, 0.0982], ["O", "8d", 0.0145, 0.6492, 0.3335], ["O", "8d", 0.0596, 0.1525, 0.1743], ["O", "8d", 0.0875, 0.5951, 0.074], ["O", "8d", 0.1376, 0.5192, 0.5932], ["O", "8d", 0.2314, 0.508, 0.8686]]}}, "measured": ["Measured at 293 K: a = 7.458 Å, b = 14.522 Å and c = 11.046 Å (Poupon et al., Dalton Transactions, 2017; COD 7041643). The relaxed volume is 3.7% larger. In the measured cell, the relaxed fractional coordinates put every atom within 0.14 Å of its measured place."], "notes_on_the_results": {"notes": ["Relaxed CdTeO₃: space group Pnma, 80 atoms in the primitive cell, 15.51 Å³ per atom, 6.17 g/cm³", "Neighbours: Cd1 has 7 O (6 at 2.31 to 2.49 and 1 at 2.95 Å). Cd2 has 7 O at 2.27 to 2.72 Å. Te1 and Te3 have 3 O at 1.92 to 1.97 Å [TeO₃ trigonal pyramid]. Te2 has 4 O (2 at 1.94, 1 at 2.03 and 1 at 2.41 Å). O1 has 2 Te at 2.03 and 2.41 Å and 2 Cd at 2.27 Å. O2, O3 and O4 have 1 Te at 1.92 to 1.94 Å and 2 Cd at 2.34 to 2.72 Å. O5 has 1 Te at 1.92 Å and 2 Cd at 2.31 and 2.40 Å. O6 has 1 Te at 1.93 Å and 3 Cd (1 at 2.35, 1 at 2.38 and 1 at 2.95 Å). O7 has 1 Te at 1.97 Å and 3 Cd (1 at 2.32, 1 at 2.33 and 1 at 2.41 Å). The shortest Cd–Cd distance is 3.46 Å.", "Formation energy: −1.242 eV per atom, from hcp Cd (space group P6_3/mmc), trigonal Te (space group P3_121) and O₂ molecules.", "Magnetism: no moments survive from a start with parallel spins.", "Band gap (rVV10): 2.46 eV, indirect, from Γ to a point near k = (0.33, 0, 0). At their nearest, the two edges' k-points lie 0.28 Å⁻¹ apart. The least direct gap is 2.55 eV, at a point near k = (0.19, 0, 0). Here k is in the reciprocal axes of the conventional cell."]}, "run_times": {"this_calculation": ["The learned potential PET-MAD, first guess at the structure, which DFT may not use (80 atoms): 26 s on 4 vCPUs (AMD EPYC).", "VASP, rVV10 single point, 2 runs (80 atoms): 8.6 min (4 k-points, spin-polarised, light settings) and 29 min (16 k-points) on 32 vCPUs (AMD EPYC).", "The learned potential PET-OMat, finite-difference Hessian to precondition DFT's relaxation (80 atoms): 26 s on 4 vCPUs (AMD EPYC).", "VASP, rVV10 relaxation (80 atoms, 4 k-points, 4 steps): 37 min on 32 vCPUs (Intel Xeon).", "VASP, rVV10 single point with band energies (80 atoms, 12 k-points, bands at 88 k-points): 1.9 h on 32 vCPUs (AMD EPYC).", "Together these used 99 vCPU-hours."]}}